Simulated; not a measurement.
{"formula": "SrAu4Sn", "space_group": "F-43m", "property": "Bader charges", "method": {"name": "r²SCAN, with Bader's analysis of the density", "program": "our DFT code", "known_error": "In our tests on over 100 crystals, our DFT code's and VASP's mean charges of an element differed by 0.01 e in the median, and by about 0.3 e at most, in perchlorates, where our DFT code's match a calculation with all the electrons."}, "notes": ["A Bader charge is not an oxidation state: in a salt it's usually smaller, and in an alloy it also counts how the atoms share the space.", "Our own script averages the atoms' charges, and gives any maximum of the density on a bond between two like atoms of a non-metal or metalloid to those atoms.", "Electrons between the atoms, as in an electride, count as an atom's unless the density has a maximum there.", "The values leave out spin–orbit coupling."], "values": {"mean_charges_e": {"Sr": 1.43, "Au": -0.39, "Sn": 0.15}, "mean_basin_volumes_Å3": {"Sr": 17.3, "Au": 21.5, "Sn": 25.6}}, "structure": {"cell": {"a": 8.017}, "sites": [["Sr", "4a", 0, 0, 0], ["Au", "16e", 0.6249, 0.6249, 0.6249], ["Sn", "4c", 0.25, 0.25, 0.25]], "relaxed_in": "r²SCAN", "starting_structure": "a calculated one from the Alexandria database"}, "ground_state": {"method": "r²SCAN", "program": "our DFT code", "energy_above_hull_meV_per_atom": 92, "magnetic_order": "none"}, "run_times": {"this_property": ["Our DFT code, r²SCAN single point with Bader charges (6 atoms, 9×9×9 k-mesh): 8 s on 4 vCPUs (AMD EPYC)."]}}